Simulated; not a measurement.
{"title": "Selective deposition: a molecule's loss from a full layer of SiMe₃(NHSiMe₃) [hexamethyldisilazane] on amorphous SiO₂ with 4.1 OH per nm², by heat", "notation": "A star marks what is bound to the surface. Where an atom or a bond is called the face's, it may be the layer's.", "scope": "Only a few sorts of loss were searched, and “the by-product” is whatever leaves the layer. The molecule's going back as it came isn't among them. A step that takes a proton of the face's was tried only for a molecule with one nearby. No other isomer of what leaves was searched.", "series": [{"series": "Selective deposition: a molecule's loss from a layer of SiMe₃(NHSiMe₃) [hexamethyldisilazane] on each surface, by heat", "what_changes": "the surface"}, {"series": "Selective deposition: a molecule's loss from a layer of each inhibitor on amorphous SiO₂ with 4.1 OH per nm², by heat", "what_changes": "the inhibitor"}], "method": {"slab": "The slab was cut from a glass that the learned potential PET-MAD-S 1.6 quenched from the melt, and that r²SCAN+rVV10 relaxed to zero stress. Its lower part is held, and the cut bonds there are capped with H or OH. That potential chose which silanols to condense, and annealed the top, and r²SCAN+rVV10 then chose among several forms. It carries a layer of SiC₃H₉ from SiMe₃(NHSiMe₃), held by Si–O bonds, in place of some of the face's H (SiMe₃(NHSiMe₃) + H* → SiC₃H₉* + SiC₃H₁₁N), with 4 in the cell, or 2.8 per nm². Learned potentials proposed that packing, and it's full by our own criterion. For each sort of loss up to three molecules were tried, from the half that the potential finds better held (or the nearest pairs, for a disulfide), and the easiest is given. A weaker one may go sooner, and the last ones later. For this record DFT relaxed all but the 34 held atoms of the slab's 149 (Si₃₃C₁₂H₄₄O₆₀), in a periodic cell of 12.05 by 12.04 Å at 91° (1.45 nm²) that is 30 Å high.", "dft": "Plane-wave PAW DFT, with a cutoff of 540 eV (around which the plane waves fade out), the Γ point alone, Gaussian smearing of 0.01 eV and a dipole correction. Each gas is one molecule in a box, at the same cutoff. Structures were converged on r²SCAN+rVV10's own forces, to 0.03 eV/Å unless a doubt says otherwise, by our optimiser, in which a learned potential only chooses the next point. Each energy is then a single point with a search for lower electronic states, magnetic ones included. The values in HSE06-D3(BJ), optB88-vdW, rev-vdW-DF2 and ωB97M-V are such single points on r²SCAN+rVV10's structures, and not those methods' own minima or saddles.", "search_for_reactions": "The sorts of reaction were chosen by rule, from the molecule's groups and the face's sites. Each was searched with the potential PET-MAD (PET-MAD-S 1.6, learned from r²SCAN without spin), with D3(BJ) added, from many conformers at a few sites of each kind, by climbing from half-made bonds and by driving them. DFT followed the likeliest paths of the likeliest sorts, going by their tops and by how firmly their products are held. A product is its own path's, and a lower one may lie at another site. A saddle has a negative curvature in DFT, and was followed down on both sides. No barrier was searched for between the layer and a path's own start. A lower path, or another reaction altogether, may exist.", "warnings": "The optimiser's points go through the program's interface for dynamics, which can warn of a trajectory's energy whenever the search jumps to an unrelated structure. A real change of electronic state at a given structure shows against its single point, and is then listed as a doubt.", "states": "All of these are r²SCAN+rVV10's, unless a key names another method. An atom's number is its place in the cell, and a bonded neighbour is any atom within about 1.3 times the sum of the covalent radii, which at a saddle can be a mere contact. Energies count from the surface before the step, with any arriving gas far away. An imaginary wavenumber is from DFT's curvature along a direction that the optimiser's model gave, so its size is a lower limit. A slab's gap and edges are those of the whole thin slab at its k-points, surface states and underside included, so they aren't the material's own. Where a molecule has no bound empty level, its LUMO is a state of its box. The dipole is the whole cell's, and is positive where its positive end is on top. Positions are those of the molecule and the atoms that hold it, with the vacuum along +z."}, "known_errors": ["This method's transition states missed our check against measurements: r²SCAN+rVV10 put 18 of 19, mostly of small molecules on silicon and metals, lower against the gas than experiments do, and was off by 0.38 eV on average (76% of their mean size, or 3.7 decades in a rate at 250 °C), and rev-vdW-DF2 by 0.30 eV (59%). A second check judged r²SCAN+rVV10's mean errors by pass marks that we fixed beforehand. Its measurements are mostly of small molecules, and its desorptions mostly of weakly bound ones, near 200 K. The 55 free-energy barriers to desorption from metals were 22% off, mostly too high, which passes, but is no better than guessing one value for all (rev-vdW-DF2 was 30% off, mostly too low, and misses). Without Au and Ag r²SCAN+rVV10's error is 32%, which would miss. The 31 on bare oxides and graphite were 18% off, which passes (rev-vdW-DF2 was 29% off, and misses). The 20 prefactors of desorption were 1.5 decades off, mostly too high, which only just passes, but is no better than guessing one value for all. The 16 free-energy barriers to a first reaction on metals were 26% off, mostly too low, which misses (rev-vdW-DF2 was 26% off, mostly too low, and misses). The 14 free-energy barriers to a layer's decomposition on metals were 51% off, mostly too high, which misses, and is no better than guessing one value for all (rev-vdW-DF2 was 50% off, and misses). The worst was four times too high, in a perfect layer that left its fragments no free site, and 3 more layers gave no value. The 10 chances that a precursor reacts at a collision were 4.2 decades off, too high in 8, which misses, and is no better than guessing one value for all (rev-vdW-DF2 was 4.0 decades off, too high in 8, and misses). About half of those references are our estimates from the dose that saturates a face, whereas the calculation is for its best site. The 12 chances that H₂ or CH₄ reacts at a collision with a metal were 1.6 decades off, too high in 12, which passes (rev-vdW-DF2 was 1.0 decades off, too high in 10, and passes). The 43 full layers' densities were 27% off, which misses. On metals the outcome was right for 42 of 43 molecules that react on heating, and 18 of 27 that leave whole, which misses. Another 5 of its slowest cases hadn't ended. No rate was checked for a precursor of Mo, Ru or Hf, on a native oxide, or for any precursor on a layer.", "Outside the rates, energies are electronic ones, extrapolated to no smearing, with no zero-point, thermal or entropy terms and no spin–orbit coupling. They hold for this slab and coverage, and the slab's size wasn't varied for this case.", "The layer is one small, perfect patch, and its neighbours' rearranging adds noise to every energy. A molecule beside a gap, a step or an earlier loss may go much sooner. One that has made further bonds to the face or to its neighbours, which this layer leaves out, may go much later.", "These are calculated steps on ideal slabs, and no forecast of whether or where a film grows, even where the methods agree. A rule that we built on such steps called 22 of 50 published cases of selective deposition rightly (44%), where always saying “no selectivity” gets 25.", "The SiO₂ slab isn't in its lowest form. The values here count from the slab as it was prepared, unless they say otherwise."], "doubts": ["This is one patch of 1.5 nm² of one glass, whose sites differ from each other and from other patches'. It has strained small rings, and hollows about 5 Å deep.", "Some of these results are doubtful; see the notes after them."], "reactions": [{"sort": "leaving with a proton of the face's", "equation": "C₃H₉OSi* + H* → C₃H₁₀OSi", "reacting_bonds": {"where_the_path's_search_began": "with the proton of an OH bonded to one Si, for the second molecule that was tried", "bonds_to_form": ["H95–O96", "O94–Si74"], "bonds_to_break": ["O94–H95", "O96–Si74"]}, "outcome": "Two saddles were found on the path. Another proposed path has a saddle 0.28 eV lower in r²SCAN+rVV10, but was passed over, as its product was poorer or its other stages higher or not found.", "doubts": ["Some of these results are doubtful; see the notes after them."], "values": [{"quantity": "energy of the highest saddle, from the surface before it", "eV": {"r²SCAN+rVV10": 1.49, "HSE06-D3(BJ)": 1.59, "optB88-vdW": 1.46, "rev-vdW-DF2": 1.4, "ωB97M-V": 1.52}, "agreement": "The slab's 5 methods with dispersion agree on the sign, and span 0.19 eV, or 13% of r²SCAN+rVV10's value."}, {"quantity": "reaction energy with all the products on the surface, from the surface before it", "eV": {"r²SCAN+rVV10": 1.48, "HSE06-D3(BJ)": 1.56, "optB88-vdW": 1.36, "rev-vdW-DF2": 1.33, "ωB97M-V": 1.45}, "agreement": "The slab's 5 methods with dispersion agree on the sign, and span 0.23 eV, or 16% of r²SCAN+rVV10's value."}, {"quantity": "reaction energy with the by-product in the gas, from the surface before it", "eV": {"r²SCAN+rVV10": 2.16, "HSE06-D3(BJ)": 2.31, "optB88-vdW": 2.21, "rev-vdW-DF2": 1.95, "ωB97M-V": 2.17}, "agreement": "The slab's 5 methods with dispersion agree on the sign, and span 0.36 eV, or 17% of r²SCAN+rVV10's value."}, {"quantity": "desorption energy of the by-product, which includes the surface's relaxation afterwards, with no barrier searched for", "eV": {"r²SCAN+rVV10": 0.68, "HSE06-D3(BJ)": 0.74, "optB88-vdW": 0.84, "rev-vdW-DF2": 0.62, "ωB97M-V": 0.72}, "agreement": "The slab's 5 methods with dispersion agree on the sign, and span 0.22 eV, or 32% of r²SCAN+rVV10's value."}], "notes": ["Where two minima follow each other on the path, the saddle between them wasn't located. They can differ in conformation or in bonding."], "states": [{"state": "the path's start", "is": "a minimum", "energy_eV": 0.2, "lengths_Å": {"H95–O96": 1.67, "O94–Si74": 3.36, "O94–H95": 0.97, "O96–Si74": 1.61}}, {"state": "saddle 1", "is": "a saddle", "energy_eV": 1.48, "lengths_Å": {"H95–O96": 1.06, "O94–Si74": 2.03, "O94–H95": 1.43, "O96–Si74": 1.75}, "angles_deg": {"O94–H95–O96": 129, "Si74–O96–H95": 88, "H95–O94–Si74": 69, "O96–Si74–O94": 73}, "imaginary_wavenumber_per_cm": 332, "bonded_neighbours_Å": {"Si74": "O78 1.63, O63 1.65, O77 1.68, O96 1.75, O94 2.03", "O94": "Si72 1.61, Si74 2.03", "H95": "O96 1.06", "O96": "H95 1.06, Si111 1.73, Si74 1.75"}, "bader_charges_e": {"Si74": 3.35, "O94": -1.58, "H95": 0.65, "O96": -1.57}, "gap_eV": {"r²SCAN+rVV10": 5.8, "HSE06-D3(BJ)": 6.56}, "dipole_e_Å": 0.52}, {"state": "intermediate 1", "is": "a minimum", "energy_eV": 1.09, "lengths_Å": {"H95–O96": 1.01, "O94–Si74": 1.77, "O94–H95": 2.26, "O96–Si74": 1.81}}, {"state": "intermediate 2", "is": "a minimum", "energy_eV": 1.09, "lengths_Å": {"H95–O96": 1.01, "O94–Si74": 1.76, "O94–H95": 2.26, "O96–Si74": 1.82}}, {"state": "saddle 2", "is": "a saddle", "energy_eV": 1.49, "lengths_Å": {"H95–O96": 0.97, "O94–Si74": 1.66, "O94–H95": 2.51, "O96–Si74": 2.73}, "angles_deg": {"O94–H95–O96": 92, "Si74–O96–H95": 98, "H95–O94–Si74": 91, "O96–Si74–O94": 72}, "imaginary_wavenumber_per_cm": 41, "bonded_neighbours_Å": {"Si74": "O63 1.63, O78 1.63, O94 1.66, O77 1.66", "O94": "Si72 1.63, Si74 1.66", "H95": "O96 0.97", "O96": "H95 0.97, Si111 1.67"}, "bader_charges_e": {"Si74": 3.34, "O94": -1.67, "H95": 0.62, "O96": -1.46}, "gap_eV": {"r²SCAN+rVV10": 5.54, "HSE06-D3(BJ)": 6.45}, "dipole_e_Å": 0.26}, {"state": "the path's end", "is": "a minimum", "energy_eV": 1.48, "lengths_Å": {"H95–O96": 0.97, "O94–Si74": 1.65, "O94–H95": 2.61, "O96–Si74": 3.17}, "bonded_neighbours_Å": {"Si74": "O78 1.62, O63 1.62, O94 1.65, O77 1.66", "O94": "Si72 1.64, Si74 1.65", "H95": "O96 0.97", "O96": "H95 0.97, Si111 1.65"}, "bader_charges_e": {"Si74": 3.35, "O94": -1.67, "H95": 0.62, "O96": -1.46}, "gap_eV": {"r²SCAN+rVV10": 5.34, "HSE06-D3(BJ)": 6.28}, "dipole_e_Å": 0.17}, {"state": "the surface after the step", "is": "a minimum", "lengths_Å": {"O94–Si74": 1.64}, "bonded_neighbours_Å": {"Si74": "O78 1.62, O63 1.62, O94 1.64, O77 1.66", "O94": "Si74 1.64, Si72 1.65"}, "bader_charges_e": {"Si74": 3.35, "O94": -1.67}, "gap_eV": {"r²SCAN+rVV10": 5.78, "HSE06-D3(BJ)": 6.66}, "band_edges_from_the_vacuum_eV": {"r²SCAN+rVV10": {"highest_filled": -7.03, "lowest_empty": -1.25}, "HSE06-D3(BJ)": {"highest_filled": -7.69, "lowest_empty": -1.03}}, "dipole_e_Å": 0.16}, {"state": "the leaving gas", "is": "a molecule of SiC₃H₁₀O", "lengths_Å": {"H95–O96": 0.96}, "bonded_neighbours_Å": {"H95": "O96 0.96", "O96": "H95 0.96, Si111 1.66"}, "bader_charges_e": {"H95": 0.58, "O96": -1.43}, "homo_lumo_gap_eV": {"r²SCAN+rVV10": 6.59, "HSE06-D3(BJ)": 6.98}}], "positions_Å": {"saddle 2": "O63 6.87 2.85 13.10; Si72 8.35 5.38 14.66; Si74 7.42 2.38 14.56; O77 6.21 1.33 15.01; O78 8.63 1.29 14.58; O94 8.19 3.79 14.99; H95 6.11 4.60 16.15; O96 5.81 3.69 16.34; Si111 6.13 3.20 17.89; C112 7.92 2.68 18.05; H113 8.59 3.51 17.83; H114 8.13 2.33 19.07; H115 8.19 1.86 17.38; C116 5.82 4.64 19.04; H117 5.93 4.35 20.09; H118 4.82 5.05 18.91; H119 6.54 5.44 18.85; C120 5.00 1.76 18.25; H121 5.08 1.02 17.45; H122 3.96 2.08 18.31; H123 5.26 1.28 19.19", "the surface after the step": "O63 6.92 2.87 13.06; Si72 8.26 5.43 14.72; Si74 7.44 2.41 14.53; O77 6.20 1.41 15.00; O78 8.67 1.36 14.59; O94 7.96 3.85 15.11"}, "notes_on_the_results": {"doubts": ["Its top has no imaginary vibration among the atoms that were moved, so it's very flat, or needs more of the face to move."]}}], "rates": {"about": "Rates are by transition-state theory, from each named method's energies on r²SCAN+rVV10's structures, with a value for each temperature. The spread is the range of the methods' logarithms. rev-vdW-DF2 and optB88-vdW are close kin, so their agreement shows little. Gases are ideal, with their translation, rigid rotation, symmetry number and spin. Calculated vibrations are r²SCAN+rVV10's harmonic ones, of the whole molecule and of the surface's light atoms that it engages. A small imaginary one counts as real, and any under 50 cm⁻¹ is raised to that. Estimated vibrations come from a rule of ours, which turns a gas's rigid motions into soft vibrations and is fitted to calculated ones, so their prefactors are only typical ones. On 919 calculated states, most of them outside that fit, it misses the free energy's thermal part by 12% on average (about 13-fold in a rate at 280 °C), and by far more with bulky ligands, so it's shifted to match a like calculated state where there is one. Every site is taken to cover 0.2 nm², to match the calculated one, to ignore its neighbours and to trap each molecule that strikes it while it's empty. Desorption follows from that by detailed balance. “At once” marks a constant over kT/h, about 10¹³ s⁻¹, where this theory fails and no spread is given. A reaction's rate is how fast an unreacted site is converted for good, if that were its only reaction. A layer's group that leaves as a molecule counts as lost only once it's in the gas. Tunnelling, other conformers and a weakly bound molecule's free gliding are left out, so the spread isn't the whole error. These are single steps on an ideal face, and not rates of growth.", "celsius": [150, 250, 350, 450], "reactions": [{"equation": "C₃H₉OSi* + H* → C₃H₁₀OSi", "vibrations": "calculated and estimated", "over_its_transition_state": {"log10_prefactor_per_second_at_250_C": 13.5, "arrhenius_activation_energy_eV_at_250_C": {"r²SCAN+rVV10": 1.53, "rev-vdW-DF2": 1.44, "optB88-vdW": 1.51, "HSE06-D3(BJ)": 1.63, "ωB97M-V": 1.56}, "log10_rate_constant_per_second": {"r²SCAN+rVV10": [-4.8, -1.3, 1.1, 2.8], "rev-vdW-DF2": [-3.7, -0.4, 1.8, 3.4], "optB88-vdW": [-4.5, -1.1, 1.3, 3.0], "HSE06-D3(BJ)": [-5.9, -2.2, 0.3, 2.1], "ωB97M-V": [-5.1, -1.6, 0.8, 2.6], "spread": [2.2, 1.8, 1.5, 1.3]}}, "log10_reverse_rate_constant_per_second": {"r²SCAN+rVV10": [11.3, 11.4, 11.5, 11.5], "rev-vdW-DF2": [10.5, 10.8, 11.0, 11.1], "optB88-vdW": [10.1, 10.5, 10.7, 10.9], "HSE06-D3(BJ)": [11.1, 11.2, 11.3, 11.4], "ωB97M-V": [10.5, 10.8, 11.0, 11.1], "spread": [1.2, 0.9, 0.8, 0.6]}, "desorption_of_its_by_product": {"log10_prefactor_per_second_at_250_C": 17.4, "arrhenius_activation_energy_eV_at_250_C": {"r²SCAN+rVV10": 0.57, "rev-vdW-DF2": 0.51, "optB88-vdW": 0.73, "HSE06-D3(BJ)": 0.63, "ωB97M-V": 0.61}, "log10_rate_constant_per_second": {"r²SCAN+rVV10": [10.6, 11.9, 12.8, "at once"], "rev-vdW-DF2": [11.3, 12.5, "at once", "at once"], "optB88-vdW": [8.7, 10.4, 11.5, 12.3], "HSE06-D3(BJ)": [9.8, 11.3, 12.3, 12.9], "ωB97M-V": [10.1, 11.5, 12.5, 13.1], "spread": [2.6, 2.1, null, null]}}, "log10_rate_per_site_per_second": {"r²SCAN+rVV10": [-5.5, -1.4, 1.1, 2.8], "rev-vdW-DF2": [-3.7, -0.4, 1.8, 3.4], "optB88-vdW": [-6.0, -1.4, 1.2, 3.0], "HSE06-D3(BJ)": [-7.2, -2.5, 0.2, 2.1], "ωB97M-V": [-5.7, -1.7, 0.8, 2.6], "spread": [3.5, 2.1, 1.6, 1.3]}}]}, "notes_on_the_results": {"doubts": ["The step C₃H₉OSi* + H* → C₃H₁₀OSi uses up a cell's 2 remaining acidic H, so by itself it can take at most 2 of its 4 molecules, and only thins the layer.", "The layer is crowded, in that its weakest molecule gains 0.4 eV less than a lone one in r²SCAN+rVV10. Any one molecule's loss can relieve that, so a fast loss may only thin the layer."]}, "run_times": ["r²SCAN+rVV10 relaxation, with the learned potential PET-MAD choosing the steps, 2 runs (134 to 149 atoms): 87 to 88 s each on 16 vCPUs (AMD EPYC, Intel Xeon).", "r²SCAN+rVV10 single point, with a search for lower electronic states, 8 runs (134 to 149 atoms): 57 to 92 s each on 16 vCPUs (AMD EPYC).", "search for the step's paths with the learned potential PET-MAD and D3(BJ) (149 atoms): 4,794 s on 32 vCPUs (AMD EPYC).", "r²SCAN+rVV10 search for saddles and their ends in the DFT code, with the learned potential PET-MAD choosing the steps (149 atoms): 936 s on 16 vCPUs (AMD EPYC).", "r²SCAN+rVV10 relaxation of a molecule in the DFT code, with the learned potential PET-MAD choosing the steps (15 atoms): 40 s on 8 vCPUs (AMD EPYC).", "r²SCAN+rVV10 single point of a molecule in the DFT code, with a search for lower electronic states (15 atoms): 62 s on 8 vCPUs (AMD EPYC).", "rev-vdW-DF2 single point of a molecule in the DFT code, with a search for lower electronic states (15 atoms): 35 s on 8 vCPUs (AMD EPYC).", "optB88-vdW single point of a molecule in the DFT code, with a search for lower electronic states (15 atoms): 37 s on 8 vCPUs (AMD EPYC).", "HSE06-D3(BJ) single point of a molecule in the DFT code, with a search for lower electronic states (15 atoms): 55 s on 8 vCPUs (AMD EPYC).", "ωB97M-V single point of a molecule in the DFT code, with a search for lower electronic states (15 atoms): 137 s on 8 vCPUs (AMD EPYC).", "rev-vdW-DF2 single point, with a search for lower electronic states (149 atoms): 67 s on 16 vCPUs (AMD EPYC).", "optB88-vdW single point, with a search for lower electronic states (149 atoms): 67 s on 16 vCPUs (AMD EPYC).", "HSE06-D3(BJ) single point, with a search for lower electronic states (149 atoms): 19 s on one H200.", "ωB97M-V single point, with a search for lower electronic states (149 atoms): 36 s on one H200.", "rev-vdW-DF2 single points on 4 structures in the DFT code, with a search for lower electronic states (149 atoms): 206 s on 16 vCPUs (AMD EPYC).", "optB88-vdW single points on 4 structures in the DFT code, with a search for lower electronic states (149 atoms): 325 s on 16 vCPUs (AMD EPYC).", "HSE06-D3(BJ) single points on 4 structures in the DFT code, with a search for lower electronic states (149 atoms): 51 s on one H200.", "ωB97M-V single points on 4 structures in the DFT code, with a search for lower electronic states (149 atoms): 112 s on one H200.", "r²SCAN+rVV10 force constants by finite differences in the DFT code, 9 runs (134 to 149 atoms): 165 to 1,965 s each on 16 vCPUs (AMD EPYC, Intel Xeon).", "r²SCAN+rVV10 force constants by finite differences in the DFT code (15 atoms): 721 s on 8 vCPUs (AMD EPYC)."]}